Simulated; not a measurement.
{"formula": "Ti4Zn2CN", "space_group": "P-3m1", "property": "plasma frequency and Fermi velocity", "method": {"name": "r²SCAN", "program": "The DFT code and BoltzTraP2 26.3.1", "known_error": "In our tests on 28 metals, its plasma frequencies missed the measured ones by 13% in the median and were mostly too high, most of all in the magnets Fe and FeSn, at 1.7 and 2.6 times the measured."}, "notes": ["BoltzTraP2 interpolated the bands from 236 irreducible k-points. The sums over the Fermi surface are at 300 K, without spin–orbit coupling. The plasma frequency is Drude's, unscreened. All electrons are taken to have one mean free path λ, which isn't calculated. Correlations that make electrons heavier are left out."], "structure": {"cell": {"a": 3.024, "c": 13.489}, "sites": [["Ti", "2d", "1/3", "2/3", 0.0857], ["Ti", "2d", "1/3", "2/3", 0.4168], ["Zn", "2d", "1/3", "2/3", 0.7473], ["C", "1a", 0, 0, 0], ["N", "1b", 0, 0, 0.5]], "relaxed_in": "r²SCAN", "starting_structure": "a calculated one from the Open Quantum Materials Database"}, "values": {"plasma_frequency_eV": 3.82, "rms_fermi_velocity_1e5_m_per_s": 3.77, "resistivity_times_mean_free_path_1e-16_ohm_m2": 13.6, "lowest_plasma_frequency_eV": 1.91, "highest_plasma_frequency_eV": 4.48, "resistivity_times_mean_free_path_along_best_axis_1e-16_ohm_m2": 10.1, "resistivity_times_mean_free_path_along_worst_axis_1e-16_ohm_m2": 44.5}, "ground_state": {"method": "r²SCAN", "program": "dft", "energy_above_hull_meV_per_atom": 64, "magnetic_order": "none"}, "notes_on_the_results": {"notes": ["The plasma frequency is 4.48 eV in the ab plane and 1.91 along c, with a root mean square of 3.82. On their own k-mesh, these sums have 0.52 states per eV and atom at the Fermi level.", "The resistivity times λ is 10.1 × 10⁻¹⁶ Ω m² in the ab plane and 44.5 along c, with a harmonic mean of 13.6."]}, "run_times": {"this_property": ["r²SCAN single point with band energies (8 atoms, 441 k-points, bands at 100 k-points): 10 s on 4 vCPUs (AMD EPYC).", "r²SCAN single point with band energies, 2 runs (8 atoms, 441 k-points): 7 s (bands at 236 k-points) and 10 s (bands at 320 k-points) on 16 vCPUs (AMD EPYC).", "BoltzTraP2, band interpolation and Boltzmann transport, 2 runs (8 atoms, 5 bands): 2 s (100 irreducible k-points) and 3 s (236 irreducible k-points) on 4 vCPUs (AMD EPYC).", "Together these used 5.5 vCPU-minutes."]}}